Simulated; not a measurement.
{"formula": "Sr2TaVO6", "space_group": "P2_1/c", "property": "band gap", "method": {"name": "HSE06, without phonons or spin–orbit coupling, but for the values that name the coupling", "program": "dft", "known_error": "In our tests on seven magnetic oxides of Ti or V, HSE06's gap was 0.9 to 2.2 eV wider than the measured one."}, "notes": ["HSE06 can hold up moments and open a false gap in a compound that is really a metal, as many with one d electron or a mixed valence are.", "That is with the moments along c, and is only an estimate, since a magnet's band edges may be other states in the two methods.", "The remaining notes are on the crystal's structure and ground state.", "The crystal's structure is within 0.1 Å of space group C2/m.", "r²SCAN+U can choose the wrong magnetic order, or give one to a crystal that really has none."], "caution": "The crystal's structure or ground state is in some doubt; see the notes after the results.", "structure": {"cell": {"a": 5.644, "b": 5.622, "c": 9.671, "beta": 125.68}, "sites": [["Sr", "4e", 0.2485, 0.0012, 0.7503], ["Ta", "2a", 0, 0, 0], ["V", "2d", 0.5, 0, 0.5], ["O", "4e", 0.2201, 0.2531, 0.4769], ["O", "4e", 0.2293, 0.7488, 0.4781], ["O", "4e", 0.2937, 0.0007, 0.2504]], "relaxed_in": "r²SCAN+U (U = 1 eV on V)", "starting_structure": "a calculated one from the Alexandria database"}, "values": {"band_gap_eV": 2.32, "gap_type": null, "least_direct_gap_eV": null, "band_gap_with_spin_orbit_eV": 2.32, "sizes_of_the_largest_moments_within_atomic_spheres_μB": {"V": 1.5}}, "ground_state": {"method": "r²SCAN+U", "program": "dft", "energy_above_hull_meV_per_atom": 0, "band_gap_eV": 1.1, "band_gap_with_spin_orbit_eV": 1.1, "magnetic_order": "antiferromagnetic"}, "notes_on_the_results": {"notes": ["Whether the gap is direct is left open, since the calculated cell, of 40 atoms, is nearly 2 copies of a smaller one, whose bands it folds together.", "Spin–orbit coupling doesn't change the gap in r²SCAN+U on this structure, and so is taken not to change HSE06's.", "The remaining notes are on the crystal's structure and ground state.", "In its magnetic order, a distortion strains the crystal by up to 0.3% and shifts atoms by up to 0.07 Å, which is averaged out in the structure that is given."]}, "run_times": {"this_property": ["HSE06 single point with band energies (40 atoms, 16 k-points, bands at 1 k-point, spin-polarised): 2.1 min on 32 vCPUs (AMD EPYC)."]}}